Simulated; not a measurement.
{"formula": "La5Ir4Sn10", "space_group": "P4/mbm", "property": "surface energy and work function", "of": {"face": "(1 0 0)", "termination": "half a plane of LaSn2, with Ir at 0.37 Å, Sn at 0.98 Å, La at 1.56 Å, Sn at 2.18 Å, Sn at 2.31 Å, La at 2.50 Å, Sn at 2.80 Å, Ir at 3.47 Å, Ir at 3.60 Å, Sn at 4.26 Å, La at 4.57 Å, Sn at 4.76 Å, Sn at 4.89 Å, La at 5.51 Å, Sn at 6.08 Å, Ir at 6.69 Å, LaSn2 at 7.08 Å and Ir at 7.47 Å beneath it as cut"}, "method": {"name": "r²SCAN on a slab", "program": "dft", "known_error": "In our r²SCAN tests, work functions were 0.2 eV too low on average and up to 0.7 (37 faces of 16 crystals), and five elements' mean surface energies within 21% of measurement; compounds' are untested."}, "notes": ["The surface stress is rough: in our test on one face of a metal, it went from 0.8 to 1.9 N/m with the mesh and the thickness.", "The cut leaves half of one plane on each side, and a face that ends in a whole plane can have very different values.", "The cut breaks 17.9 La–Sn (3.31 to 3.58 Å), 10.4 Sn–Sn (2.83 to 3.29 Å), 9.0 La–Ir (3.50 to 3.68 Å), 3.0 Ir–Sn (2.67 Å) and 3.0 La–La (4.20 Å) bonds per nm², for the two new faces together.", "The slab is bare and stoichiometric. A learned potential (PET-OMat) chose its cut and starting positions, from which r²SCAN relaxed it. A reconstruction may have been missed, and no other thickness was tried.", "The values leave out spin–orbit coupling."], "values": {"surface_energy_J_per_m2": 1.13, "work_function_eV": 3.88, "tensile_surface_stress_averaged_over_directions_N_per_m": 1.3, "outer_atoms_move_out_from_slab_middle_A": {"Sn": 0.06, "La": -0.26}}, "structure": {"cell": {"a": 14.196, "c": 4.719}, "sites": [["La", "2a", 0, 0, 0], ["La", "4h", 0.1109, 0.6109, 0.5], ["La", "4h", 0.3229, 0.8229, 0.5], ["Ir", "8i", 0.0272, 0.2453, 0], ["Sn", "4g", 0.4295, 0.9295, 0], ["Sn", "8i", 0.1546, 0.8015, 0], ["Sn", "8j", 0.0018, 0.1636, 0.5]], "relaxed_in": "r²SCAN", "starting_structure": "a calculated one from the Materials Project", "slab": {"atoms": 76, "thickness_A": 14.2, "surface_cell": {"a": 9.44, "b": 14.2, "gamma": 90.0}}}, "ground_state": {"method": "r²SCAN", "program": "dft", "energy_above_hull_meV_per_atom": 12, "magnetic_order": "none"}, "notes_on_the_results": {"notes": ["Another cut of this face gives 1.08 J/m², as the mean of its two sides.", "Another cut of this face gives 1.09 J/m², as the mean of its two sides."]}, "run_times": {"this_property": ["The learned potential PET-OMat, first guess at the structure, which DFT may not use (38 atoms): 10 s on 4 vCPUs (Intel Xeon).", "The learned potential PET-OMat, screening and relaxations of candidate slabs, 4 runs: from 2.4 min (at most 112 atoms, 1 face) to 3.4 min (at most 144 atoms, 4 faces) on 16 vCPUs (AMD EPYC), summing to 11 min.", "r²SCAN relaxation in a fixed cell, 7 runs (cell with vacuum): from 2.1 min (76 atoms, 16 k-points, 6 steps) to 16 min (76 atoms, 16 k-points, 11 steps) on 16 vCPUs (AMD EPYC), summing to 51 min.", "r²SCAN single point, 12 runs: from 2.1 min (38 atoms, 252 k-points) to 6.3 min (76 atoms, 24 k-points, cell with vacuum) on 16 vCPUs (AMD EPYC), summing to 46 min.", "Together these used 29 vCPU-hours.", "These runs were for 7 cuts of its faces together."]}}